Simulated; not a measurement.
{"reaction": "[AuCl₂]⁻ + Cl⁻ ⇌ [AuCl₃]²⁻", "what": "Binding of Cl⁻, to give Au(I) with 3 × chloride, at a net charge of −2", "ligand": {"name": "chloride", "as_a_neutral_molecule": "HCl", "SMILES_without_its_movable_protons,_and_with_its_donors_numbered": "[Cl-:1]"}, "about": "An equilibrium in water at 25 °C and infinite dilution, of the sort that decides what wet etches, cleans and polishes dissolve and keep in solution. A complex here has one central atom, and is given in its lowest form found, with whatever number of bound waters that has. Ions and ligands are crossed to fill series, so many of these species would really precipitate, polymerise or react further, or form too slowly to be seen, and none of that is considered.", "series": ["Binding of Cl⁻, to give M(I) with 3 × chloride, at a net charge of −2", "Binding of L, with a charge of −1, to give Au(I) with 3 × L, at a net charge of −2", "Binding of Cl⁻, to give Au(I) with n × chloride, at a net charge of +1 − n"], "method": {"solvent": "There are two models of the water, both inside a continuum. The fuller one gives each solute 12 explicit outer waters, beyond any that are bound to its centre. The other has no outer waters. The continuum has no hydrogen bonds, and hydrates small or highly charged ions too weakly, so without outer waters a reaction that neutralises charge is often too favourable by many powers of ten.", "structures": "The learned potential OrbMol-v2, with a cheap continuum and corrections from DFT, searched the number of bound waters, the donors, the protons' places, the shape and the conformation. The lowest forms were then relaxed in B3LYP-D4 by PySCF, in C-PCM water with SMD's radii, with def2-SVP on H to F, def2-TZVP on heavier atoms (less the main groups' f functions), and diffuse functions on N, chalcogens and halogens. They were ranked by their free energy in ωB97M-V, the main method, less 8 kJ/mol for each bound water, which is our estimate of its gain from outer waters. The lowest was given outer waters, as were any close second and any likely form with one or two more bound waters, which may last only among outer ones. The lowest of those was then taken, by that method and the potential's vibrations, or by DFT's own where those were in doubt. It's used in every method. The model with no outer waters uses the form from which that cluster was begun, which needn't be its own lowest. Except under its clusters, a species is described below as it is with no outer waters.", "outer_waters": "The learned potential searched about 250 arrangements of the outer waters on that form, and B3LYP-D4 relaxed the whole of the likeliest cluster in which the solute keeps its protons and ligands. Its vibrations are from one-sided differences of DFT's forces, less the potential's estimate of their anharmonic error. A solute X has the chemical potential of X(H₂O)₁₂, less that of (H₂O)₁₂ at a twelfth of the liquid's concentration. One minimum so stands for the liquid's many arrangements. Bound waters may come off as it relaxes, which leaves more than 12 outer ones, and those further ones are subtracted at water's own chemical potential. The solute's conformation isn't searched again among the waters, so it may keep an inner hydrogen bond that they would really open. A free ligand, or an ion with only water's ligands, usually has the mean of two or three independent searches. Any CCSD(T) value with outer waters is ωB97M-V's, plus what CCSD(T) changes in the reaction without them, in which each proton is for this counted as H₃O⁺ less H₂O. There is none if a species has another form among the waters.", "free_energies": "All methods share the terms for nuclear motion: a rigid rotor with B3LYP-D4's unscaled harmonic vibrations, from differences of its forces, with Grimme's free-rotor entropy for modes under about 100 cm⁻¹. Small imaginary wavenumbers, which waters' nearly free turns often give, count as real. The terms include the spin's multiplicity and the symmetry number, which for a complex and its clusters is that of its donors on the nearest ideal polyhedron, halved if it's chiral and its ligand isn't. A linear complex has the whole molecule's, if that is larger. Other forms, conformers and orbital degeneracy aren't counted. Solutes are at 1 mol/L, and water is the pure liquid.", "energies": "Final energies are single points by PySCF, in the def2-TZVPD basis with density fitting, in SMD's continuum of water at 25 °C, with SMD18's radii for Br and I and at least 2 Å for each metal. Elements past Kr have def2's scalar-relativistic core potentials, and there is no other relativity, no spin–orbit coupling and no counterpoise correction. The second continuum is C-PCM, with 1.2 times the van der Waals radii (1.32 Å for H, and at least 2.4 Å for metals) and no surface tensions. The values in a vacuum are on the same structures. There most ions with two or more negative charges don't bind their last electrons, which only the basis holds in. CCSD(T) is a composite estimate of its basis limit in a vacuum, with ωB97M-V's solvation energy added: Hartree–Fock in quadruple zeta, MP2's correlation extrapolated from triple and quadruple zeta (both by PySCF), and Psi4's DLPNO-CCSD(T) less its local MP2 in triple zeta, with its normal cut-offs, but for a tight one on pairs and looser ones on triples. The bases are jun-cc-pV(n+d)Z for H, B to F and Al to Cl, cc-pwCVnZ for the d block, and aug-cc-pwCVnZ less its highest diffuse shell for the heavier p block, with core potentials from Cu on. The d block's outer cores and the heavier p block's d shells are correlated, and other cores are frozen. On 14 small reactions of ours, the local approximation was 0.014 eV (0.6% of their mean size) from canonical CCSD(T) on average, and at most 0.04 eV (3%), and bound every complex a little too weakly.", "water": "With outer waters, a water molecule's chemical potential is the step from (H₂O)₁₂ to (H₂O)₁₃, by the means of about 16 searches of each. Without them, it's that of one molecule in the continuum, at 55.34 mol/L.", "properties": "Charges, spins and Wiberg's bond orders are of ωB97M-V's orbitals in SMD, in intrinsic atomic orbitals that are built on the free atoms' Hartree–Fock orbitals. The frontier levels are that calculation's too, where the lowest empty one is often a diffuse state, and the dipole is about the centre of mass.", "tests": "Of 464 species that were searched again with twice the starts, 13 came out over 14 kJ/mol lower with outer waters, which is 2.5 powers of ten in a constant, and 13 as much higher. The largest fall was 25 kJ/mol. Of 925 searches of outer waters on ions that had several, 1 ended over 25 kJ/mol above their middle one, or the lower of two. Such a stray is left out, but wouldn't be noticed in a complex with a ligand, which nearly always has only one. In 189 reactions with no outer waters, ωB97M-V/def2-QZVPPD was 2.9 kJ/mol from the main method on average (4.2% of their free energies' mean size). In 189 reactions with no outer waters, ωB97M-V by Psi4 was 0.9 kJ/mol from the main method on average (1.3% of their free energies' mean size).", "runs": "The runs below include those on rival forms, whose warnings needn't apply to the forms that are used."}, "no_value_with_outer_waters": "No cluster of [AuCl₃]²⁻ lasted in DFT: in 5 attempts, a ligand came off the centre.", "results": [{"model": "with no outer waters", "equation": "[AuCl₂]⁻ + Cl⁻ ⇌ [AuCl₃]²⁻", "known_error": "Against 553 binding constants that were measured, or follow from measured constants, ωB97M-V's values with no outer waters were 9.3 powers of ten off on average (185% of their mean size), with a mean error of +9.3. The other methods' average misses were: PBE0-D3(BJ) 10.0, r²SCAN-D4 10.1, LC-ωPBE-D3(BJ) 10.4, CCSD(T) 9.1 (on 188). Between like-charged cases that differ only in the ion or the ligand, the 2741 changes were off by 121% of their measured mean size, and 93% of the 1754 of a power of ten or more had the right sign. Within one oxidation state, the 2708 changes were off by 120% of their measured mean size, and 93% of the 1736 of a power of ten or more had the right sign. The check of ωB97M-V, whose marks were 2 powers of ten, 50% and 85%, was missed. For the 270 with a ligand that we class, like this one, as binding by one donor, the mean error was +6.9, with a standard deviation of 5.1. For the 12 with this case's charges, the mean error was +3.5, with a standard deviation of 5.4. For the 39 with this ligand, the mean error was +8.3, with a standard deviation of 4.2. Too few have this ion to give an error for those.", "log₁₀ K of binding": {"ωB97M-V": -9.2, "PBE0-D3(BJ)": -10.8, "r²SCAN-D4": -10.8, "LC-ωPBE-D3(BJ)": -10.7, "CCSD(T)": -12.5}, "agreement": "The 5 methods agree in sign, and span 3.3, or 36% of ωB97M-V's value. They share the structures and the model of the water, whose errors aren't in that spread.", "in_another_continuum": {"ωB97M-V in C-PCM": -9.8}}], "free_energy's_parts_kJ_per_mol": {"ωB97M-V energy in a vacuum": 293.7, "ωB97M-V SMD solvation": -256.3, "B3LYP-D4 nuclear motion, with spin and symmetry": 15.3, "total with no outer waters": 52.7}, "species": [{"species": "[AuCl₂]⁻", "spin": "singlet", "coordination_number": 2, "shape": "linear", "bonds_to_the_centre": [{"donor": "Cl", "B3LYP-D4_lengths_Å": [2.321, 2.321], "ωB97M-V_bond_orders": [0.43, 0.43]}], "ωB97M-V_charges_e": {"Au": 0.37, "Cl, on average": -0.69}, "ωB97M-V_levels_eV": {"highest filled": -9.172, "lowest empty": 0.998}, "ωB97M-V_dipole_D": 0.02, "ωB97M-V_SMD_solvation_energy_kJ_per_mol": -196.0, "CCSD_T1_diagnostic": 0.0135, "B3LYP-D4_zero_point_energy_kJ_per_mol": 4.9, "B3LYP-D4_symmetric_stretch_of_the_bonds_to_the_centre_cm⁻¹": 300, "symmetry_number": 2, "searched": {"relaxations by the learned potential": 264, "constitutions ranked by DFT": 4, "forms that DFT began to relax": 6}, "its_clusters_with_outer_waters": [{"hydrogen_bonds_given_to_the_outer_waters": 0, "hydrogen_bonds_taken_from_them": 5, "ωB97M-V_charge_on_them_e": -0.19, "B3LYP-D4_bonds_to_the_centre_Å": {"Cl": [2.324, 2.326]}, "ωB97M-V_chemical_potential_less_that_with_no_outer_waters_kJ_per_mol": 3.3}]}, {"species": "Cl⁻", "spin": "singlet", "ωB97M-V_most_negative_donor's_charge_e": -1.0, "ωB97M-V_levels_eV": {"highest filled": -8.9, "lowest empty": 2.17}, "ωB97M-V_dipole_D": 0.0, "ωB97M-V_SMD_solvation_energy_kJ_per_mol": -269.7, "CCSD_T1_diagnostic": 0.0066, "B3LYP-D4_zero_point_energy_kJ_per_mol": 0.0, "symmetry_number": 1, "its_clusters_with_outer_waters": [{"hydrogen_bonds_given_to_the_outer_waters": 0, "hydrogen_bonds_taken_from_them": 4, "ωB97M-V_charge_on_them_e": -0.25, "ωB97M-V_chemical_potential_less_that_with_no_outer_waters_kJ_per_mol": -32.2}, {"hydrogen_bonds_given_to_the_outer_waters": 0, "hydrogen_bonds_taken_from_them": 4, "ωB97M-V_charge_on_them_e": -0.27, "ωB97M-V_chemical_potential_less_that_with_no_outer_waters_kJ_per_mol": -30.5}, {"hydrogen_bonds_given_to_the_outer_waters": 0, "hydrogen_bonds_taken_from_them": 4, "ωB97M-V_charge_on_them_e": -0.26, "ωB97M-V_chemical_potential_less_that_with_no_outer_waters_kJ_per_mol": -31.9}]}, {"species": "[AuCl₃]²⁻", "spin": "singlet", "coordination_number": 3, "shape": "trigonal planar", "bonds_to_the_centre": [{"donor": "Cl", "B3LYP-D4_lengths_Å": [2.526, 2.533, 2.535], "ωB97M-V_bond_orders": [0.27, 0.26, 0.26]}], "ωB97M-V_charges_e": {"Au": 0.45, "Cl, on average": -0.82}, "ωB97M-V_levels_eV": {"highest filled": -7.972, "lowest empty": 1.007}, "ωB97M-V_dipole_D": 0.13, "ωB97M-V_SMD_solvation_energy_kJ_per_mol": -722.0, "CCSD_T1_diagnostic": 0.0127, "B3LYP-D4_zero_point_energy_kJ_per_mol": 4.3, "B3LYP-D4_symmetric_stretch_of_the_bonds_to_the_centre_cm⁻¹": 217, "symmetry_number": 6, "searched": {"relaxations by the learned potential": 352, "constitutions ranked by DFT": 2, "forms that DFT began to relax": 4}, "B3LYP-D4_harmonic_wavenumbers_cm⁻¹": "46i 43i 65 170 172 217", "B3LYP-D4_atoms_Å": "Au 0.000 0.000 0.000; Cl -0.455 -2.454 -0.385; Cl 0.217 0.907 2.357; Cl 0.243 1.580 -1.965"}], "run_times": ["a search by a learned potential (OrbMol-v2, with a cheap continuum), with single points by B3LYP-D4 in C-PCM water in PySCF, 3 runs (3 to 4 atoms): 18 to 47 s each on 8 vCPUs (AMD EPYC, Intel Xeon).", "relaxation of the likeliest forms by B3LYP-D4 in C-PCM water, in PySCF, 4 runs (3 to 6 atoms): 17 to 89 s each on 4 vCPUs (AMD EPYC).", "a search by a learned potential (OrbMol-v2, with a cheap continuum), with single points and forces by B3LYP-D4 in C-PCM water in PySCF, 2 runs (4 to 6 atoms): 50 to 59 s each on 8 vCPUs (AMD EPYC).", "vibrations by B3LYP-D4 in C-PCM water, in PySCF, 3 runs (3 to 4 atoms): 5 to 40 s each on 4 vCPUs (AMD EPYC).", "def2-TZVPD single points in PySCF, in four functionals in SMD water, and in ωB97M-V also in C-PCM and a vacuum, 4 runs (1 to 4 atoms): 9 to 142 s each on 4 vCPUs (AMD EPYC).", "a search for forms with more bound waters by a learned potential (OrbMol-v2, with a cheap continuum), with single points by B3LYP-D4 in C-PCM water in PySCF (6 atoms): 19 s on 8 vCPUs (AMD EPYC).", "a search of outer waters by a learned potential (OrbMol-v2, with a cheap continuum), 5 runs (37 to 40 atoms): 419 to 662 s each on 32 vCPUs (AMD EPYC).", "relaxation with outer waters by B3LYP-D4 in C-PCM water, in PySCF, 5 runs (37 to 40 atoms): 310 to 744 s each on 16 vCPUs (AMD EPYC, Intel Xeon).", "vibrations with outer waters by B3LYP-D4 in C-PCM water, in PySCF, 4 runs (37 to 39 atoms): 642 to 2,375 s each on 32 vCPUs (AMD EPYC).", "def2-TZVPD single points in PySCF, in three functionals in SMD water, 4 runs (37 to 39 atoms): 535 to 786 s each on 8 vCPUs (AMD EPYC, Intel Xeon).", "single point by B3LYP-D4 in C-PCM water, in PySCF (1 atoms): 11 s on 4 vCPUs (AMD EPYC)."]}